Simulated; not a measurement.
{"formula": "PbPaWO6", "space_group": "P-31c", "property": "orbital make-up of the electronic states", "method": {"name": "r²SCAN, with Löwdin's projections of the states", "program": "our DFT code", "known_error": "In our tests on 61 crystals, our DFT code and VASP agreed within 0.05 eV on a centre and 1 point on a share nine times in ten, but another choice of orbitals often changes a share by 10 to 60% of itself, and typically moves a centre by 0.1 eV, or by 0.3 for an early metal's d and 0.7 for a metal's p."}, "notes": ["Our DFT code projects the states on free atoms' orbitals, made orthogonal by Löwdin's method, and our own script averages over energy, so counts and shares are approximate.", "A shell's centre is the mean energy of the middle 80% of its filled states, over all its element's atoms, and its marks are the means around their 10% and 90% points. Its count includes its share of the bonds, so a formally empty shell has one too.", "What a shell has below the lowest energy that is counted, as in the 2s bands of N, O and F, is left out, so its count can be short.", "Energies are from the valence-band top, and states are counted down to −12 eV, or −17 for Pb 6s. A shell may have gaps between its marks, so its centre is a mean and needn't be a level. Weight in a distant band can pull a mark far out, and the centre too.", "In reality the 5f states of Pa are much changed by spin–orbit coupling and by correlation, which are left out, so their figures are only a rough guide.", "The shares of the highest filled and the lowest empty state are means over any states that are degenerate with them. Those within 0.3 eV can differ, since a flatter band nearby can outweigh that state.", "The rest of the states lies in shells that aren't named, such as most elements' outer s, or in no orbital, as between the atoms. Most metals' empty p shells aren't projected on, so their neighbours' counts and shares take in part of that weight.", "The d shell of Pa is wide enough to take in part of the neighbours' states, so its weight in the filled states can be too high.", "These states are calculated without spin–orbit coupling, which would split Pb 6p and W 5d, and could mix or swap the make-up of the band edges.", "The remaining notes are on the crystal's structure and ground state.", "Few compounds of Pa have been made, so a missing competing phase is likelier than usual.", "The magnetic orders were compared without spin–orbit coupling, which is strong on W, and can change which is lowest.", "r²SCAN can choose the wrong magnetic order, or give one to a crystal that really has none."], "caution": "The crystal's structure or ground state is in some doubt; see the notes after the results.", "structure": {"cell": {"a": 5.65, "c": 10.186}, "sites": [["Pb", "2b", 0, 0, 0], ["Pa", "2c", "1/3", "2/3", 0.25], ["W", "2d", "2/3", "1/3", 0.25], ["O", "12i", 0.0285, 0.3857, 0.6459]], "relaxed_in": "r²SCAN", "starting_structure": "a calculated one from the Alexandria database"}, "values": {"filled_shells": {"Pb 6s": {"electrons_per_atom": 1.9, "centre_eV": -8.01, "lower_mark_eV": -9.7, "upper_mark_eV": -3.2}, "Pb 6p": {"electrons_per_atom": 0.8, "centre_eV": -5.98, "lower_mark_eV": -7.6, "upper_mark_eV": -3.7}, "Pa 6d": {"electrons_per_atom": 1.5, "centre_eV": -6.33, "lower_mark_eV": -8.2, "upper_mark_eV": -4.2}, "Pa 5f": {"electrons_per_atom": 1.6, "centre_eV": -4.39, "lower_mark_eV": -6.7, "upper_mark_eV": -0.8}, "W 5d": {"electrons_per_atom": 3.3, "centre_eV": -6.05, "lower_mark_eV": -7.7, "upper_mark_eV": -0.5}, "O 2p": {"electrons_per_atom": 4.7, "centre_eV": -5.33, "lower_mark_eV": -7.4, "upper_mark_eV": -3.7}}, "shares_within_0.3_eV_of_the_valence_band_top_percent": {"W 5d": 52, "Pa 5f": 22, "O 2p": 17, "Pa 6d": 4, "Pb 6p": 3, "the rest": 2}, "shares_within_0.3_eV_of_the_conduction_band_bottom_percent": {"W 5d": 57, "O 2p": 14, "Pb 6p": 13, "Pa 5f": 12, "Pa 6d": 2, "the rest": 2}, "shares_of_the_highest_filled_state_percent": {"W 5d": 62, "O 2p": 21, "Pa 6d": 7, "Pa 5f": 6, "the rest": 4}, "shares_of_the_lowest_empty_state_percent": {"W 5d": 60, "Pb 6p": 14, "Pa 5f": 13, "O 2p": 10, "Pa 6d": 2, "the rest": 2}, "other_spins_edge_below_the_valence_band_top_eV": 2.42, "other_spins_edge_above_the_conduction_band_bottom_eV": 0.25, "top_and_bottom_have_opposite_spins": false}, "ground_state": {"method": "r²SCAN", "program": "our DFT code", "energy_above_hull_meV_per_atom": 150, "magnetic_order": "ferromagnetic", "kind_of_order_is_decided_in_this_method": false}, "notes_on_the_results": {"notes": ["The remaining notes are on the crystal's structure and ground state.", "The magnetic order is undecided, since the lowest states are too close to rank with confidence.", "The W ions lie on a symmetry axis and, by a rough count from the net moment, may have their d level partly filled, and no run started from a Jahn–Teller distortion that alternates from ion to ion. So r²SCAN could have missed a gap that needs such a distortion, or an order of the orbitals or charges.", "Without a U, the gap in r²SCAN of a compound with moments on an open d shell can be several times too narrow."]}, "run_times": {"this_property": ["Our DFT code, r²SCAN single point with density of states (18 atoms, 196 k-points, 864-point k-mesh for the density of states, spin-polarised): 67 s on 16 vCPUs (Intel Xeon)."]}}